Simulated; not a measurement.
{"formula": "FeIr5Al4", "space_group": "P4/mmm", "property": "magnetocrystalline anisotropy and orbital moments", "method": {"name": "r²SCAN with spin–orbit coupling, in the projected form, by second variation, summed by tetrahedra", "program": "dft", "known_error": "On 20 ferromagnetic metals in our tests, given their measured structures and orders, it had the measured easy direction for 16 and the anisotropy constant within a factor of two for 10, but another order can reverse its sign. r²SCAN has no unique form for spins that can tilt. On 60 random magnets with small cells, in the DFT code but with smearing, older PAW data and coarser k-meshes, the spin–orbit part in its multicollinear form, which we trust less, differed from the projected form's by a median of 21%, and had the other sign for 6. In the projected form, second variation came within 10% of self-consistent runs for 56 of the 58 of those that had both."}, "notes": ["The anisotropy field is 2K/M, the magnetic hardness is √(K/μ₀M²), and the bound on the energy product is for a coercivity as large as that field.", "With so heavy an element, second variation can be a third off a self-consistent result.", "The anisotropy is for 0 K, and includes the dipolar energy. We haven't tested the orbital moments against measurements.", "An element's sites are numbered as they come in the structure.", "The remaining notes are on the crystal's structure and ground state.", "r²SCAN puts the magnetic metals Cr, Fe and Co too low in energy beside many of their compounds, so one that has been made can seem unstable, most of all where that element is among its competing phases.", "r²SCAN can give a metal moments that are too large, or that the real one lacks, and can choose the wrong order."], "structure": {"cell": {"a": 2.988, "c": 15.051}, "sites": [["Fe", "1a", 0, 0, 0], ["Ir", "1d", 0.5, 0.5, 0.5], ["Ir", "2h", 0.5, 0.5, 0.1029], ["Ir", "2h", 0.5, 0.5, 0.3017], ["Al", "2g", 0, 0, 0.1994], ["Al", "2g", 0, 0, 0.4]], "relaxed_in": "r²SCAN", "starting_structure": "a calculated one from the Alexandria database"}, "values": {"anisotropy_constant_MJ_per_m3": 1.67, "anisotropy_energy_meV_per_magnetic_atom": 1.4, "easy_axis": "c", "direction_is_clear_of_the_k_point_error": true, "anisotropy_field_T": 11, "magnetic_hardness_parameter": 3.86, "bound_on_the_energy_product_kJ_per_m3": 28, "spin_magnetisation_T": 0.38, "orbital_moments_μB": {"spins along c": {"Fe": 0.062, "Ir2": 0.056, "Ir3": 0.003}, "spins along a": {"Fe": 0.073, "Ir2": 0.054, "Ir3": -0.002}}}, "ground_state": {"method": "r²SCAN", "program": "dft", "energy_above_hull_meV_per_atom": 7, "magnetic_order": "ferromagnetic"}, "notes_on_the_results": {"notes": ["Spin–orbit coupling is added to the collinear state by second variation. In r²SCAN the spin moments within atomic spheres are Fe 3.40, Ir1 0.04, Ir2 0.46 μB. The magnetic atoms are taken to be those of Fe.", "The easy axis is c. Spins at right angles to it, along a, cost 1.40 meV per magnetic atom more, so K = 1.67 MJ/m³, to within about 0.12 from the k-points and how they are summed.", "In meV per magnetic atom, the energy along a less that along c is made of +1.56 from spin–orbit coupling in second variation with smearing, −0.01 from removing the smearing and −0.14 from the dipolar fields between the atoms (without a sample's shape). Half the change in each element's spin–orbit energy is Fe −0.15, Ir +1.85, Al +0.01. That splits what two elements cause together equally between them, and would add up to the first part if second order were exact.", "Orbital moments are means over a site's atoms, projected on orthogonalised (Löwdin) atomic orbitals, in second variation, and positive where parallel to the atom's spin.", "The dipolar part is summed over the spin density of the run without spin–orbit coupling. It leaves out each atom's field on itself, taking an atom to be all the points that lie nearest to it.", "In its projected form, r²SCAN sees the spin density only along the direction that is being tested, so a tilt of the spins away from that direction has no exchange field.", "The finest k-mesh has 13,689 points. The directions' energies are summed on it by tetrahedra, which have no smearing but converge more slowly with the k-mesh. The density, the spin and orbital moments and the elements' shares have a Gaussian smearing of 0.1 eV. The PAW data and the cutoff, of 627 eV, are the defaults of the DFT code."]}, "run_times": {"this_property": ["r²SCAN single point (10 atoms, 507 k-points, spin-polarised): 30 s on 4 vCPUs (Intel Xeon).", "NumPy and SciPy, dipolar sum over the spin density: 7 s on 4 vCPUs (Intel Xeon).", "r²SCAN single point with force-theorem magnetic anisotropy, continued from the converged state, 2 runs (10 atoms, 507 k-points, spin-polarised): 4.9 min (4,056-point k-mesh for the non-self-consistent bands) and 8.1 min (13,689-point k-mesh for the non-self-consistent bands) on 4 vCPUs (Intel Xeon).", "Together these used 55 vCPU-minutes."]}}